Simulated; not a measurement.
{"step": "Cu(CF3C(O)CC(CF3)O)(vtms)* → Cu(vtms)* + CF3C(O)CC(CF3)O*", "abbreviations": {"vtms": "vinyltrimethylsilane, SiC5H12"}, "face": "θ-CuAl₂(001)", "about": "Part of a network of reactions for the thermal atomic layer deposition of CuAl2 on itself. The slab was cut from the crystal at rev-vdW-DF2's lattice (a = 6.044, c = 4.870 Å), and is 7.1 Å thick, with its lowest 55% of atoms held and Al outermost. In rev-vdW-DF2 it had the lowest surface energy of 29 endings of 9 low-index faces that aren't polar, each in its smallest cell, at chemical potentials midway between those of the film's equilibria with its two neighbouring solids. In rev-vdW-DF2's tests of this slab with Cl, CO and an adatom, a finer k-mesh than the energies' moved an energy of adsorption by up to 0.07 eV (5.8%), a wider cell (where the site was the same) by 0.02 eV (1.8%), and more held layers by 0.10 eV (8.0%), where the percentages are of those energies' mean size. The film is taken to be this form of the crystal, though it may grow in another, or be amorphous.", "method": "Plane-wave PAW DFT in our DFT code. rev-vdW-DF2 made the structures and vibrations, from starts that learned potentials proposed, and r²SCAN+rVV10, optB88-vdW and RPBE are single points on those structures. optB88-vdW is close kin to rev-vdW-DF2, so their agreement shows little, and RPBE has no dispersion, so it binds large fragments too weakly. A star marks what is adsorbed. Each fragment is alone in its cell on a clean face, where a film that grows is crowded and rough. Energies are electronic, with no zero-point energy unless they say so. The slab is Al80Cu30, with its lowest 60 atoms held, in a cell of 1.83 nm² by 27.5 Å, with a dipole correction. Its k-mesh is 2×2 shifted for structures and 3×3 for energies, which are extrapolated from a Gaussian smearing of 0.2 eV. Each energy had a search for lower electronic states. rev-vdW-DF2's also tested for a magnet, and the other methods have spin only where it found one. Wavenumbers are with the slab held still, so by the reduced mass the stretch of a bond to one of its atoms is too low, by up to about half where that atom is much the lighter. Reactants and products are each at their lowest found, and apart, from runs that aren't among those timed here. Atoms count as bonded within 1.22 times the sum of their covalent radii plus 0.1 Å, and hollows of different stacking aren't told apart.", "search": "The learned potential PET-MAD began 32 scans, and refined the lowest, which it also tried at 24 other places. Another learned potential climbed from 32 copies of the lowest tops. DFT tried 3 of the lowest paths, and a lower one may exist. Moves between sites and conformers are taken to be faster than the step. One calculator jumped between all these structures, which is the likely cause of any warning on its trajectory's energy.", "known_errors": ["Against 15 barriers of small molecules on Ru, Rh, Ir and NiAl, derived from measurements (three are those of functionals that match molecular beams, one of them RPBE), the mean absolute error was 0.41 eV (46% of the mean size) in rev-vdW-DF2, 0.50 (55%) in r²SCAN+rVV10, 0.35 (39%) in optB88-vdW and 0.16 (18%) in RPBE. On average rev-vdW-DF2 put the 7 from the gas 0.56 eV (77%) too low, the 5 splittings on the surface 0.29 eV (31%) too low and the 3 recombinations 0.28 eV (22%) too high. In rev-vdW-DF2, 29 differences between them of over 0.2 eV (0.87 on average) were 58% off, and 86% had the right sign. So rev-vdW-DF2 missed our pass mark (0.2 eV and 25%, with differences under 50% off and 85% right in sign). RPBE met it. Trends between faces are barely tested. No measured case had a halogen, a precursor or a large ligand, or was on Mo or a silicide.", "In all 26 whole reactions that were checked against tabulated enthalpies (of metal halides, carbonyls and RuO₄), all four methods put the way from the gaseous precursor to the film too far uphill, by a mean 1.6 to 1.9 eV a molecule (47% to 57% of the mean size). Their spread doesn't show this error, and how it's shared among the steps is unknown.", "A random 162 steps were searched again on PET-MAD alone, about three times as hard and from another seed. In rev-vdW-DF2 its top was over 0.1 eV lower (about 14% of a typical barrier) in 24, and that much higher in 11. Only 10 of the lower ones were converged saddles that lead to the products, and those were at most 0.5 eV lower.", "As a test of the program alone, VASP made r²SCAN+rVV10 single points on the same structures for 1099 steps of smaller fragments without spin. Its barriers differed from our DFT code's by a mean 0.004 eV (0.6% of their mean size), and by at most 0.03."], "outcome": "The top is a saddle that was converged on DFT's forces, with a negative curvature along its mode. DFT relaxations from its two sides gave the structures before and after it. Those could stop at 0.05 eV/Å, so either may be a shelf and no true minimum.", "top_above_the_reactants_eV": {"r²SCAN+rVV10": 0.73, "optB88-vdW": 0.97, "RPBE": 0.69}, "reaction_energy_eV": {"rev-vdW-DF2": -0.46, "r²SCAN+rVV10": -0.51, "optB88-vdW": -0.35, "RPBE": -0.81, "range": "0.46 eV, 86% of their mean size (0.16 eV without RPBE)", "signs": "agree"}, "rates": {"about": "By transition-state theory, at kT/h over the highest in free energy of the top and the two sides, with no tunnelling, diffusion or count of equivalent paths. Where two fragments meet, a constant is per site, and is to be multiplied by both coverages. The adsorbate's atoms vibrate harmonically on a rigid slab, with imaginary modes and those under 50 cm⁻¹ raised to that, which understates the entropy of what is loosely bound.", "°C": [200, 300, 400], "forward": {"rev-vdW-DF2_zero_point_change_to_the_top_eV": -0.02, "rev-vdW-DF2_prefactor_over_the_top_at_300_°C_per_s": "3.6e+13", "log10_rate_constant_per_s": {"rev-vdW-DF2": [4.4, 6.0, 7.2], "r²SCAN+rVV10": [5.9, 7.3, 8.3], "optB88-vdW": [3.4, 5.2, 6.5], "RPBE": [6.4, 7.7, 8.6], "range": [3.0, 2.5, 2.1], "range_without_RPBE": [2.5, 2.1, 1.8]}}, "backward": {"rev-vdW-DF2_zero_point_change_to_the_top_eV": -0.05, "rev-vdW-DF2_prefactor_over_the_top_at_300_°C_per_s": "2.1e+12", "log10_rate_constant_per_s": {"rev-vdW-DF2": [-1.4, 1.0, 2.7], "r²SCAN+rVV10": [-0.4, 1.9, 3.4], "optB88-vdW": [-1.2, 1.2, 2.9], "RPBE": [-3.1, -0.4, 1.5], "range": [2.7, 2.3, 1.9], "range_without_RPBE": [1.0, 0.9, 0.7]}}}, "in_rev-vdW-DF2": {"apart": {"Cu(CF3C(O)CC(CF3)O)(vtms)*": "Cu to 3 Al; C to 1 Al (×3); O to 1 Al; C to 2 Al; O to 2 Al", "Cu(vtms)*": "Cu to 4 Al and 1 Cu", "CF3C(O)CC(CF3)O*": "O to 1 Al; C to 1 Al; C to 2 Al; O to 2 Al"}, "along_the_path": {"before": {"eV_against_the_top_on_the_structures_mesh": -0.26, "parting_Cu1–O20_Å": 2.06, "bonded": "Cu to 4 Al and 1 Cu; C to 1 Al (×3); C to 2 Al; O to 1 Al"}, "top": {"eV_against_the_top_on_the_structures_mesh": 0.0, "parting_Cu1–O20_Å": 2.86, "bonded": "Cu to 4 Al and 1 Cu; C to 1 Al (×3); C to 2 Al; O to 1 Al"}, "after": {"eV_against_the_top_on_the_structures_mesh": -0.26, "parting_Cu1–O20_Å": 3.52, "bonded": "Cu to 4 Al and 1 Cu; C to 1 Al (×4); O to 1 Al (×2); C to 2 Al"}}, "at_the_top": {"bonds_to_the_slab_Å": {"Cu1–Al(s)": [2.39, 2.5, 2.63, 2.87], "Cu1–Cu(s)": [2.44], "C2–Al(s)": [2.03], "C5–Al(s)": [2.15], "C22–Al(s)": [2.05, 2.07], "C23–Al(s)": [2.04], "O24–Al(s)": [1.8]}, "own_bonds_Å": {"Cu1–C5": 2.1, "C2–C5": 1.56, "C5–Si7": 1.93, "Si7–C8": 1.87, "Si7–C12": 1.88, "Si7–C16": 1.89, "O20–C21": 1.25, "C21–C22": 1.46, "C22–C23": 1.55, "C23–O24": 1.44, "C23–C25": 1.52, "C25–F26": 1.37, "C25–F27": 1.36, "C25–F28": 1.36, "C21–C29": 1.56, "C29–F30": 1.34, "C29–F31": 1.37, "C29–F32": 1.35}, "bader_charge_e": -4.47, "bader_charges_e": {"Cu1": -0.23, "C2": -0.67, "C5": -1.19, "Si7": 2.76, "C8": -0.73, "C12": -0.73, "C16": -0.69, "O20": -1.13, "C21": 0.89, "C22": -1.14, "C23": -0.04, "O24": -1.29, "C25": 1.68, "F26": -0.62, "F27": -0.64, "F28": -0.64, "C29": 1.74, "F30": -0.62, "F31": -0.63, "F32": -0.64}, "work_function_eV": {"clean": 4.06, "with_it": 4.5}, "d_band_centre_of_the_bonded_atoms_when_clean_eV": -3.83, "largest_move_of_a_slab_atom_Å": 0.63, "wavenumbers_cm-1": "64i 16 26 37 47 59 67 76 86 88 91 101 102 118 125 141 144 149 161 162 173 179 191 207 211 223 229 247 253 283 296 325 364 379 421 469 475 493 509 519 571 581 589 592 621 659 665 675 686 687 699 727 751 757 802 824 833 839 869 879 907 936 938 1009 1024 1039 1065 1076 1092 1140 1186 1196 1237 1237 1247 1254 1361 1399 1401 1403 1411 1416 1420 1513 2783 2885 2932 2934 2936 2939 2999 3000 3005 3014 3030 3033", "structure_Å": "Cu1 0.00 0.00 1.39; C2 -1.44 2.72 1.86; H3 -1.39 3.74 2.28; H4 -2.30 2.22 2.33; C5 -0.14 1.93 2.20; H6 0.71 2.65 2.30; Si7 -0.15 1.40 4.05; C8 1.47 0.58 4.49; H9 1.51 0.37 5.57; H10 1.63 -0.37 3.96; H11 2.33 1.23 4.24; C12 -1.63 0.31 4.43; H13 -1.57 -0.68 3.96; H14 -1.68 0.15 5.52; H15 -2.58 0.78 4.13; C16 -0.31 3.00 5.03; H17 -0.28 2.79 6.11; H18 0.51 3.70 4.81; H19 -1.26 3.52 4.83; O20 -0.74 -2.43 2.70; C21 0.08 -3.38 2.66; C22 1.06 -3.53 1.60; C23 2.42 -2.81 1.79; O24 2.26 -1.37 1.79; C25 3.11 -3.16 3.10; F26 2.36 -2.89 4.21; F27 4.28 -2.48 3.25; F28 3.42 -4.49 3.15; C29 -0.18 -4.48 3.73; F30 -0.40 -3.96 4.94; F31 -1.30 -5.17 3.35; F32 0.82 -5.38 3.82; Cu(s) 0.41 -0.23 -1.01; Al(s) 2.65 -0.36 0.35; Al(s) 0.05 -2.36 0.24; Al(s) 0.74 1.96 0.24; Al(s) -2.05 -0.36 0.00; Al(s) -2.15 2.96 -0.02; Al(s) 0.95 -5.22 0.40; Al(s) 3.49 -3.42 0.17"}}, "notes": ["Whatever has over nine atoms other than H is in a wider cell than the rest. Each energy is taken against its own cell's clean slab."], "run_times": ["a search for a fragment's poses with the learned potential PET-MAD (142 atoms): 3,034 s on 16 vCPUs (AMD EPYC).", "a search for a step's saddles with the learned potential PET-MAD (142 atoms): 2,054 s on 16 vCPUs (AMD EPYC).", "rev-vdW-DF2 search for a saddle and its ends in our DFT code, with the learned potential PET-MAD choosing the steps, 2 runs (142 atoms): 1,008 to 2,395 s each on 16 vCPUs (AMD EPYC).", "rev-vdW-DF2 relaxation of a slab in our DFT code (110 atoms): 31 s on 16 vCPUs (AMD EPYC).", "rev-vdW-DF2 single point on a slab in our DFT code, with a search for lower electronic states, 3 runs (110 to 142 atoms): 26 to 410 s each on 16 vCPUs (AMD EPYC).", "r²SCAN+rVV10 single point on a slab in our DFT code, with a search for lower electronic states, 2 runs (110 to 142 atoms): 165 to 337 s each on 16 vCPUs (AMD EPYC).", "optB88-vdW single point on a slab in our DFT code, with a search for lower electronic states, 2 runs (110 to 142 atoms): 61 to 151 s each on 16 vCPUs (AMD EPYC).", "RPBE single point on a slab in our DFT code, with a search for lower electronic states, 2 runs (110 to 142 atoms): 47 to 115 s each on 16 vCPUs (AMD EPYC).", "searches for saddles and their ends with a learned potential, and not DFT (142 atoms): 36 s on one shared H100.", "rev-vdW-DF2 force constants of an adsorbate by finite differences in our DFT code, 6 runs (142 atoms): 1,135 to 2,040 s each on 16 vCPUs (AMD EPYC)."]}